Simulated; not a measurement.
{"formula": "Sb(HF2)F4", "space_group": "C2/m", "property": "spin–orbit splittings at the band edges", "method": {"name": "r²SCAN with spin–orbit coupling", "program": "dft", "known_error": "In our tests on 11 semiconductors with no atom heavier than tellurium, r²SCAN's split-off energies were typically 5% under the measured ones (in Carrier and Wei, arXiv:cond-mat/0403409), while its gaps are usually too narrow, and its spin splittings have had only one test against measurement (Sakano et al., arXiv:1205.3005)."}, "notes": ["The bands, and so the gap, were made self-consistent with spin–orbit coupling, with no atom moved.", "The crystal has an inversion, which with time reversal keeps every level twofold, so no band's spins are split.", "Coordinates of k are in the reciprocal axes of the conventional cell.", "The remaining notes are on the crystal's structure and ground state.", "The gap of a halide in r²SCAN+rVV10 is typically 25 to 35% too narrow, by our tests."], "values": {"r²SCAN_gap_without_the_coupling_eV": 5.28, "r²SCAN_gap_with_the_coupling_eV": 5.29, "valence_top_at": "zone-boundary point k = (0, 1, 0)", "conduction_bottom_at": "Γ", "valence_spin_splitting_meV": 0, "valence_spin_splitting_coefficient_α_eV_Å": 0, "conduction_spin_splitting_meV": 0, "conduction_spin_splitting_coefficient_α_eV_Å": 0}, "structure": {"cell": {"a": 5.09, "b": 8.345, "c": 5.275, "beta": 114.62}, "sites": [["Sb", "2a", 0, 0, 0], ["H", "2d", 0, 0.5, 0.5], ["F", "4i", 0.4188, 0, 0.2628], ["F", "8j", 0.0671, 0.156, 0.7818]], "relaxed_in": "r²SCAN+rVV10", "starting_structure": "a calculated one from the Alexandria database"}, "ground_state": {"method": "r²SCAN+rVV10", "program": "dft", "energy_above_hull_meV_per_atom": 9, "magnetic_order": "none"}, "notes_on_the_results": {"notes": ["Without the coupling, neither edge is a threefold level that lies clear of the other bands, so no split-off energy is given."]}, "run_times": {"this_property": ["r²SCAN single point, 2 runs (8 atoms): 5 s (100 k-points) and 10 s (360 k-points) on 4 vCPUs (Intel Xeon).", "r²SCAN single point with band energies, 2 runs (8 atoms, 100 k-points): 5 s (bands at 10 k-points) and 6 s (bands at 150 k-points) on 4 vCPUs (AMD EPYC).", "r²SCAN+SOC single point with band energies (8 atoms, 100 k-points, with a search for the band edges over many further k-points): 8 s on 16 vCPUs (Intel Xeon).", "Together these used 3.9 vCPU-minutes."]}}